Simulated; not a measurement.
{"formula": "MgInMoO4", "space_group": "Imma", "property": "core-level binding energy in X-ray photoemission", "of": {"line": "O 1s"}, "method": {"name": "r²SCAN+U (U = 2.7 eV on Mo) without the valence electrons' spin–orbit coupling, with a core electron taken out of one atom in a supercell of 84 atoms, and the valence electrons relaxed (ΔSCF)", "program": "dft", "known_error": "We have set no line with a U against a measurement. Without one, r²SCAN's own energies in crystals with a gap were usually too high, by up to 1.3 eV for a 1s line and 3.8 for others."}, "notes": ["The spins were started in the crystal's antiferromagnetic order.", "Counted from the valence band's top, an energy tells as much of that top as of the atom's charge, and a spectrum that is counted from the Fermi level would lie higher.", "The sites of O are numbered as the structure lists them, and a value without a site is the mean over its atoms.", "The energies are the calculation's own, with no measured line to set their scale. In the supercell, the DFT code's search for a lower state of the electrons was off. Satellites, vibrations and surfaces are left out.", "The remaining notes are on the crystal's structure and ground state.", "The gap in r²SCAN+U may be too narrow, but a U on Mo or W can also open a gap in a crystal that is really a metal.", "r²SCAN+U can choose the wrong magnetic order, or give one to a crystal that really has none."], "caution": "The crystal's structure or ground state is in some doubt; see the notes after the results.", "structure": {"cell": {"a": 6.344, "b": 6.128, "c": 8.976}, "sites": [["Mg", "4e", 0, 0.25, 0.6245], ["In", "4c", 0.25, 0.25, 0.25], ["Mo", "4a", 0, 0, 0], ["O", "8h", 0, 0.0089, 0.2393], ["O", "8i", 0.2397, 0.25, 0.0063]], "relaxed_in": "r²SCAN+U (U = 2.7 eV on Mo)", "starting_structure": "a calculated one from the Alexandria database"}, "values": {"binding_energy_from_the_valence_band_top_eV": 529.28, "binding_energy_from_the_valence_band_top_by_site_eV": {"O1": 529.29, "O2": 529.27}, "counted_from": "the valence band's top"}, "ground_state": {"method": "r²SCAN+U", "program": "dft", "energy_above_hull_meV_per_atom": 28, "magnetic_order": "antiferromagnetic"}, "notes_on_the_results": {"notes": ["The same calculation in plain r²SCAN gives a mean of 530.34 eV.", "The hole leaves the supercell charged. The DFT code adds 0.48 eV for its periodic images, with the electrons' permittivity of 4.2 to 4.5 that it gives in PBEsol+U.", "The remaining notes are on the crystal's structure and ground state.", "A U works against bonds between atoms of Mo or W, and favours moments in their place. In this crystal, atoms of Mo or W have moments, and their polyhedra share edges or faces. Not all such neighbours really bond. But if these do, their moments, their couplings and the gap may be false, and a form with shorter bonds may be more stable. An oxide may also seem much more stable than it is: of 36 with such moments, the U lowered the energy above the hull in 28, and by over 100 meV per atom in 11."]}, "run_times": {"this_property": ["r²SCAN+U single point (28 atoms, 15 k-points, spin-polarised): 22 s on 4 vCPUs (Intel Xeon).", "PBEsol+U DFPT permittivity and Born charges with their ground state (28 atoms, 64 k-points, further k-points of its own for the field's response, spin-polarised): 95 s on 16 vCPUs (Intel Xeon).", "pydefect, image-charge correction: 2 s on 4 vCPUs (AMD EPYC).", "r²SCAN+U ΔSCF core-level binding energy from a ground state and a core-hole run, 2 runs (84 atoms, 5 k-points, spin-polarised): 2.5 to 4.3 min each on 16 vCPUs (Intel Xeon).", "r²SCAN single point (28 atoms, 15 k-points, spin-polarised): 20 s on 4 vCPUs (Intel Xeon).", "r²SCAN ΔSCF core-level binding energy from a ground state and a core-hole run, 2 runs (84 atoms, 5 k-points, spin-polarised): 3.0 to 6.6 min each on 16 vCPUs (Intel Xeon).", "Together these used 4.8 vCPU-hours."]}}